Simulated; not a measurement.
{"formula": "KLiPbS2", "space_group": "C2/m", "property": "band gap", "method": {"name": "HSE06, without phonons or spin–orbit coupling, but for the values that name the coupling", "program": "dft", "known_error": "In our tests on 150 semiconductors to which it gave 1 to 4 eV, HSE06 missed the measured gap by 0.3 eV on average, and was up to about 1 eV too narrow in ionic ones."}, "notes": ["HSE06's band edges were sought on its k-mesh, at points where the ground state's bands lie at or near their edges, and where its own levels pointed to a narrower gap. So a place that symmetry doesn't fix is usually taken from those bands, and is only rough.", "The change that spin–orbit coupling makes to the gap is from HSE06 made self-consistent with it.", "In our tests on 16 gaps under 4 eV, HSE06 with the coupling was 0.2 eV narrower than measured on average, and it can be 1 eV narrower in an ionic crystal.", "Coordinates of k are in the reciprocal axes of the conventional cell."], "values": {"band_gap_eV": 2.52, "gap_type": "indirect", "valence_top_at": "near k = (1, 0.17, 0)", "conduction_bottom_at": "zone-boundary point k = (1, 0, 0)", "least_direct_gap_eV": 2.57, "least_direct_gap_at": "zone-boundary point k = (1, 0, 0)", "band_gap_with_spin_orbit_eV": 2.38, "least_direct_gap_with_spin_orbit_eV": 2.43}, "structure": {"cell": {"a": 14.752, "b": 4.152, "c": 8.552, "beta": 96.7}, "sites": [["K", "4i", 0.189, 0, 0.3005], ["Li", "4i", 0.1928, 0, 0.923], ["Pb", "4i", 0.4593, 0, 0.2563], ["S", "4i", 0.1415, 0, 0.6429], ["S", "4i", 0.3608, 0, 0.9778]], "relaxed_in": "r²SCAN+rVV10", "starting_structure": "a calculated one from the Alexandria database"}, "ground_state": {"method": "r²SCAN+rVV10", "program": "dft", "energy_above_hull_meV_per_atom": 41, "band_gap_eV": 2.11, "band_gap_with_spin_orbit_eV": 1.98, "magnetic_order": "none"}, "notes_on_the_results": {"notes": ["At their nearest, the two edges' k-points lie 0.26 Å⁻¹ apart."]}, "run_times": {"this_property": ["HSE06 single point with band energies, 2 runs (10 atoms): 13 s (16 k-points, bands at 1 k-point) and 14 s (48 k-points, bands at 3 k-points) on 16 vCPUs.", "HSE06+SOC single point with band energies (10 atoms, 16 k-points, bands at 1 k-point): 73 s on 16 vCPUs (Intel Xeon).", "Together these used 27 vCPU-minutes."]}}